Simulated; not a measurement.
{"formula": "InV3O8", "space_group": "P1", "property": "electric field gradients and quadrupole couplings", "method": {"name": "r²SCAN+U (U = 1 eV on V)", "program": "dft", "known_error": "In our tests on 74 crystals, none a known magnet or with a U, 83 quadrupole couplings lay typically 10% from the measured ones, but small ones can be far off, and in four salts with nearly degenerate d orbitals Fe's Mössbauer splittings were mostly 1.6 to 3 times too large."}, "notes": ["The gradients are for atoms at rest. Vzz is the tensor's principal value of largest size. A coupling is the size of eQVzz/h, for the isotope's tabulated quadrupole moment Q (Stone, IAEA, INDC(NDS)-0833, 2021). A site's number counts its element's sites in the structure's order.", "Spin–orbit coupling is left out, which can move the gradients at and beside In. In our tests it moved some heavy elements' by next to nothing, and Bi's in Bi₂Se₃ by over half.", "The gradients are those of the magnetic state, whose order, uneven filling of the orbitals or slight distortion can give a site a gradient or an asymmetry that the structure's symmetry forbids. Where it makes a site's atoms differ, the largest is given. An NQR line leaves out the hyperfine field of that order, which would split it.", "The remaining notes are on the crystal's structure and ground state.", "r²SCAN+U can choose the wrong magnetic order, or give one to a crystal that really has none.", "A U can give moments to a compound with one d electron that really has none, as it does the metal SrVO₃, and VO₂, whose ions really pair."], "caution": "Some of these results are doubtful; see the notes after them.", "values": {"sites": {"In": {"Vzz_1e21_V_per_m2": -4.88, "asymmetry": 0.39, "Vzz_axis": "at 90° to its shortest bond (to O)", "isotope": "115In", "quadrupole_coupling_size_MHz": 91.0, "highest_NQR_line_MHz": 15.0}, "V1": {"Vzz_1e21_V_per_m2": 4.51, "asymmetry": 0.13, "isotope": "51V", "quadrupole_coupling_size_MHz": 5.67, "highest_NQR_line_MHz": 1.21}, "V2": {"Vzz_1e21_V_per_m2": 4.9, "asymmetry": 0.42, "isotope": "51V", "quadrupole_coupling_size_MHz": 6.16, "highest_NQR_line_MHz": 1.3}, "V3": {"Vzz_1e21_V_per_m2": 5.32, "asymmetry": 0.28, "isotope": "51V", "quadrupole_coupling_size_MHz": 6.68, "highest_NQR_line_MHz": 1.42}, "O1": {"Vzz_1e21_V_per_m2": 2.13, "asymmetry": 0.46, "isotope": "17O", "quadrupole_coupling_size_MHz": 1.32, "highest_NQR_line_MHz": 0.381}, "O2": {"Vzz_1e21_V_per_m2": -4.18, "asymmetry": 0.84, "isotope": "17O", "quadrupole_coupling_size_MHz": 2.59, "highest_NQR_line_MHz": 0.702}, "O3": {"Vzz_1e21_V_per_m2": 4.04, "asymmetry": 0.48, "isotope": "17O", "quadrupole_coupling_size_MHz": 2.5, "highest_NQR_line_MHz": 0.721}, "O4": {"Vzz_1e21_V_per_m2": 1.57, "asymmetry": 0.85, "isotope": "17O", "quadrupole_coupling_size_MHz": 0.971, "highest_NQR_line_MHz": 0.263}, "O5": {"Vzz_1e21_V_per_m2": 3.38, "asymmetry": 0.8, "isotope": "17O", "quadrupole_coupling_size_MHz": 2.09, "highest_NQR_line_MHz": 0.572}, "O6": {"Vzz_1e21_V_per_m2": -1.97, "asymmetry": 0.06, "isotope": "17O", "quadrupole_coupling_size_MHz": 1.22, "highest_NQR_line_MHz": 0.366}, "O7": {"Vzz_1e21_V_per_m2": 4.82, "asymmetry": 0.68, "isotope": "17O", "quadrupole_coupling_size_MHz": 2.98, "highest_NQR_line_MHz": 0.833}, "O8": {"Vzz_1e21_V_per_m2": 3.93, "asymmetry": 0.16, "isotope": "17O", "quadrupole_coupling_size_MHz": 2.43, "highest_NQR_line_MHz": 0.726}}}, "structure": {"cell": {"a": 3.83, "b": 6.372, "c": 6.669, "alpha": 73.95, "beta": 89.73, "gamma": 72.76}, "sites": [["In", "1a", 0, 0, 0], ["V", "1a", 0.6109, 0.7723, 0.4014], ["V", "1a", 0.6499, 0.596, 0.9682], ["V", "1a", 0.9169, 0.167, 0.4214], ["O", "1a", 0.0674, 0.8628, 0.3628], ["O", "1a", 0.1934, 0.6276, 0.997], ["O", "1a", 0.4476, 0.1055, 0.3828], ["O", "1a", 0.565, 0.8722, 0.0656], ["O", "1a", 0.6637, 0.6689, 0.7095], ["O", "1a", 0.7458, 0.5009, 0.3748], ["O", "1a", 0.8506, 0.304, 0.0768], ["O", "1a", 0.9428, 0.1143, 0.6791]], "relaxed_in": "r²SCAN+U (U = 1 eV on V)", "starting_structure": "a calculated one from the Alexandria database"}, "ground_state": {"method": "r²SCAN+U", "program": "dft", "energy_above_hull_meV_per_atom": 88, "magnetic_order": "ferromagnetic", "kind_of_order_is_decided_in_this_method": false}, "notes_on_the_results": {"notes": ["By Löwdin's projections, In's p orbital along the axis of Vzz holds 0.38 electrons, and the two across it 0.39 each on average. These counts move charge from anions to cations, so they compare only between sites with like neighbours, and to about 0.03 electron. In our tests an imbalance of under 0.2 electron followed the gradient poorly.", "Where the asymmetry is near 1, Vzz's sign and axis say little.", "The remaining notes are on the crystal's structure and ground state.", "The crystal's relaxation began in space group Cm with 12 atoms in the primitive cell, and didn't keep that symmetry.", "The electrons with a U may settle in several states, and this is the lowest that a search found in this cell."]}, "run_times": {"this_property": ["r²SCAN+U single point with electric field gradients (24 atoms, 144 k-points, spin-polarised): 97 s on 16 vCPUs (AMD EPYC).", "r²SCAN+U single point (24 atoms, 144 k-points, spin-polarised): 99 s on 16 vCPUs (AMD EPYC).", "Together these used 52 vCPU-minutes."]}}